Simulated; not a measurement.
{"formula": "LaY9Sc2", "space_group": "P4/mmm", "property": "Bader charges", "method": {"name": "r²SCAN, with Bader's analysis of the density", "program": "our DFT code", "known_error": "In our tests on over 100 crystals, our DFT code's and VASP's mean charges of an element differed by 0.01 e in the median, and by about 0.3 e at most, in perchlorates, where our DFT code's match a calculation with all the electrons."}, "notes": ["Sites are numbered by element in the order of the structure's list, and are given only where an element's atoms differ by 0.05 e or more.", "A Bader charge is not an oxidation state: in a salt it's usually smaller, and in an alloy it also counts how the atoms share the space.", "Our own script averages the atoms' charges, and gives any maximum of the density on a bond between two like atoms of a non-metal or metalloid to those atoms."], "caution": "Some of these results are doubtful; see the notes after them.", "structure": {"cell": {"a": 5.059, "c": 15.195}, "sites": [["La", "1a", 0, 0, 0], ["Y", "1c", 0.5, 0.5, 0], ["Y", "2e", 0, 0.5, 0.5], ["Y", "2h", 0.5, 0.5, 0.3391], ["Y", "4i", 0, 0.5, 0.1769], ["Sc", "2g", 0, 0, 0.3367]], "relaxed_in": "r²SCAN", "starting_structure": "a calculated one from the Alexandria database"}, "values": {"mean_charges_e": null}, "ground_state": {"method": "r²SCAN", "program": "our DFT code", "energy_above_hull_meV_per_atom": 76, "magnetic_order": "antiferromagnetic"}, "notes_on_the_results": {"notes": ["A run for this analysis departs from the ground state's: a moment differs by 0.78 μB. So one of the two isn't converged, or they are in different states. For that reason its figures, which follow, don't count as the crystal's values.", "Bader charges, in e, as each element's mean: La −0.14, Y +0.18 and Sc −0.69.", "The density has maxima away from the nuclei, whose 0.08 electrons per formula unit belong to no atom.", "Where an element's atoms differ, their charges by site are: Y1 −0.07, Y2 +0.27, Y3 +0.09 and Y4 +0.24.", "The atoms' regions have mean volumes, in Å³, of: La 38.1, Y 31.1 and Sc 35.0.", "The remaining notes are on the crystal's structure and ground state.", "DFT often gives a metal weak moments that the real one lacks, so this one's may not be real.", "In its magnetic order, a distortion shifts atoms by up to 0.02 Å, which is averaged out in the structure that is given."]}, "run_times": {"this_property": ["Our DFT code, r²SCAN single point with Bader charges (24 atoms, 128 k-points, spin-polarised): 38 min on 16 vCPUs (AMD EPYC)."]}}